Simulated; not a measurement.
{"kind": "the pinning of a ferroelectric domain wall by a point defect", "material": "ZnO", "phase": "wurtzite (P6₃mc), whose non-polar parent has flat hexagonal layers. That phase is assumed, and needn't be the stable one, nor switch in practice", "condition": "on its own relaxed lattice", "wall": "180° wall on (21-30), an IDB* with a kink every 2½ cells, whose step moves those kinks", "defect": "a vacancy of O, with a charge of +2", "site": "at (0.667, 0.333, 0) of the non-polar parent's cell", "method": "Plane-wave PAW DFT at 0 K, with no applied field and no zero-point energy, in our DFT code, whose builds are named with the runs below. The main method is r²SCAN+rVV10, on whose forces the structures were relaxed. The periodic cell has 216 sites and two walls, and is 29 Å long. Its vectors are held at the clean cell's, midway through a step. The defect repeats every 8.5 Å along the wall, one to 89 Å², and every energy is for that area. A uniform background balances its charge, with no correction. Its images make a charged sheet, whose field can attract a wall that is more polarisable than a domain. One wall was put at 8 places, 1.1 Å apart. At each, the defect began on its own site, wherever the switching had carried that, and its diffusion wasn't searched. Deep in a domain the defect lies 8.8 Å or more from either wall. Each time DFT relaxed it, the learned potential PET-MAD then relaxed 11 shaken copies, and DFT tried the lowest other forms that it found, and those from the wall's other places, if any. A wall's stated distance leaves out any slide or lean of under a fifth of a step. At its lowest place, the host's moves and any empty site count from a clean cell whose wall lies only about there, which can shift them by 0.1 Å or more. A climbing elastic band joins each place to the next. It began on the clean wall's path, and on another too where PET-MAD found a lower one from other orders of the moving rows. The values in r²SCAN, PBEsol, LDA and HSE06 are single points on the main method's structures, stretched to each one's own lattice, which tend to agree better than separate relaxations would. Our DFT code's energies are on a shifted 2×2×1 k-mesh, at a cutoff of 540 eV (510 in HSE06). Its search for lower electronic states was on for each of those points, which were closed shells, without spin.", "numerical_checks": "For 55 cases in AlN, GaN and ZnO, a cell of 1.5 or 2 times the area, with longer columns, changed 54 bindings by 0.012 eV on average (7% of their mean size, and 0.15 eV at most, though some under 0.04 eV rose by half or more), and one by 0.22 eV, or 46% (GaN's N vacancy with a charge of +3, which took another form in the wider cell). But the barrier through the defect, less the clean wall's, fell in 46 of the 47 that have one, on average by about 100% of its mean size, and in nine enough to change its sign. For three defects in PbTiO₃, at 2.25 times the area, those two changes were 27% and 87%. For six at HfO₂'s Pbca wall, at twice the area, they were 7% and 104%, and for a charged vacancy the second changed sign. At another of HfO₂'s (010) walls three bindings fell by 8 to 38%, most for a charged vacancy that had held the wall partway through a step. So barriers, and such bindings, hold only for the cell that is named. Other walls of fluorites, and the niobates, hadn't been compared so. In 16 cases VASP's bindings on the same structures differed by 4% on average. Three times as many shaken copies changed none of 15 defects in AlN, HfO₂ and PbTiO₃ by over 1 meV, but shakes can miss a lower form altogether. Only fluorites can have had such starts, and the method says if they did. ", "series": ["The 180° wall on (21-30), an IDB* with a kink every 2½ cells, whose step moves those kinks, in ZnO, on its own relaxed lattice, with a defect at (0.667, 0.333, 0) of the non-polar parent's cell, in a supercell of 216 sites, changing the defect"], "lab_check": "No measured barrier or binding energy was found, nor any directly measured wall energy, so those are unchecked. The main method met five of six marks on walls' structure and gap, which were set beforehand. At GaN's (10-10) wall one domain's Ga layers lie 7.5 pm along c from the other's N layers, against a measured 8 ± 1 (7% less), and the wall expands by 4.7 pm, against 0 ± 4, which is the miss (1.7% of the planes' spacing; Labat et al., doi:10.1021/acsnano.5b03857). That plane is lower than (11-20), as is seen. The gap there is unchanged within 0.4%, where luminescence suggests a fall of 0.55% (arXiv:1607.04036). That met its mark only barely, so small changes of a gap shouldn't be trusted. In GaN with 31% Sc, the steps between facing columns are 2% larger for the metals, and 15% smaller for N, than those imaged in a film that its authors modelled at that share (arXiv:2312.08645).", "frame": "The wall lies in the xy plane, with the domain A above it and B below, and a step moves it upwards, so that B grows. From the non-polar parent, A's cations are shifted against its anions towards +x, and B's towards −x, and at a 90° wall both towards +z as well. A row is a line of atoms along x.", "meanings": "The binding energy is how far the lowest of the wall's places lies below the defect deep in the domain that it prefers. It's about zero or negative for a defect that repels the wall. The highest climb is the largest rise from any place to a later one as the wall passes, where steps beyond those calculated are taken to have the clean barrier.", "binding_energy_eV": {"r²SCAN+rVV10": 0.258, "r²SCAN": 0.242, "PBEsol": 0.234, "LDA": 0.257, "HSE06": 0.228}, "energy_deep_in_B_less_that_deep_in_A_eV": {"r²SCAN+rVV10": 0.0, "r²SCAN": 0.0, "PBEsol": 0.0, "LDA": 0.0, "HSE06": 0.0}, "clean_wall's_barrier_eV": {"r²SCAN+rVV10": 0.491, "r²SCAN": 0.486, "PBEsol": 0.482, "LDA": 0.524, "HSE06": 0.486}, "barrier_of_the_step_through_the_defect_upwards_and_downwards_eV": {"r²SCAN+rVV10": [0.157, 0.16], "r²SCAN": [0.177, 0.18], "PBEsol": [0.165, 0.168], "LDA": [0.168, 0.172], "HSE06": [0.216, 0.218]}, "highest_climb_to_pass_the_defect_upwards_and_downwards_eV": {"r²SCAN+rVV10": [0.751, 0.823], "r²SCAN": [0.73, 0.805], "PBEsol": [0.716, 0.782], "LDA": [0.781, 0.853], "HSE06": [0.72, 0.808]}, "agreement": "The methods agree on the sign of the defect's binding energy to the wall, and span 12% of the largest value. The methods agree on the sign of the barrier of the step through the defect, as the mean of its two directions, less the clean wall's, and span 24% of the largest value. The methods agree on the sign of the highest climb to pass the defect, in the harder direction, less the clean wall's barrier, and span 10% of the largest value.", "as_the_wall_passes": {"states": ["defect deep in A", "wall 3.9 Å below the defect", "top of band 1", "wall 2.8 Å below the defect", "top of band 2", "wall 1.8 Å below the defect", "top of band 3", "wall 0.7 Å below the defect", "top of band 4", "wall 0.4 Å above the defect", "top of band 5", "wall 1.4 Å above the defect", "top of band 6", "wall 2.5 Å above the defect", "top of band 7", "wall 3.5 Å above the defect", "defect deep in B"], "energies_eV": {"r²SCAN+rVV10": [0.0, 0.005, 0.534, 0.147, 0.566, 0.148, 0.324, -0.189, -0.032, -0.192, 0.195, -0.258, 0.298, 0.097, 0.493, -0.053, 0.0], "r²SCAN": [0.0, 0.004, 0.532, 0.152, 0.563, 0.153, 0.346, -0.169, 0.008, -0.172, 0.204, -0.242, 0.318, 0.099, 0.488, -0.058, 0.0], "PBEsol": [0.0, 0.001, 0.521, 0.141, 0.548, 0.14, 0.329, -0.167, -0.002, -0.17, 0.206, -0.234, 0.301, 0.089, 0.48, -0.056, 0.0], "LDA": [0.0, 0.004, 0.561, 0.149, 0.595, 0.15, 0.349, -0.186, -0.017, -0.189, 0.222, -0.258, 0.32, 0.096, 0.522, -0.054, 0.0], "HSE06": [0.0, 0.001, 0.546, 0.174, 0.581, 0.184, 0.402, -0.141, 0.074, -0.143, 0.216, -0.228, 0.362, 0.116, 0.492, -0.067, 0.0]}}, "in_r²SCAN+rVV10": {"clean_wall_energy_mJ_per_m2": 209, "single_domain": {"lattice_Å": {"a": 3.226, "c": 5.195}, "change_of_polarisation_as_the_wall_passes_by_Berry_phases_µC_per_cm2": 170.3}, "deep_in_A": {"a vacancy of O": {"distances_of_the_nearest_counter_ions_from_the_empty_site_Å": [2.34, 2.41, 2.47, 2.47, 3.37]}, "furthest_move_of_a_host_atom": "Zn, by 0.50 Å"}, "deep_in_B": {"a vacancy of O": {"distances_of_the_nearest_counter_ions_from_the_empty_site_Å": [2.34, 2.4, 2.46, 2.47, 3.36]}, "furthest_move_of_a_host_atom": "Zn, by 0.50 Å"}, "at_the_lowest_of_the_wall's_places": {"a vacancy of O": {"distances_of_the_nearest_counter_ions_from_the_empty_site_Å": [2.33, 2.39, 2.42, 2.58, 3.27]}, "furthest_move_of_a_host_atom": "Zn, by 0.56 Å"}}, "from_the_last_filled_level_to_the_first_empty_one_on_the_k-mesh_deep_in_A_deep_in_B_and_at_the_lowest_place_eV": {"about": "The charged sheet bends the bands across this cell, which can narrow these by 1 eV or more, and in a squat cell its images can widen them. So they're neither the crystal's gap nor a lone defect's level.", "r²SCAN+rVV10": [1.15, 1.14, 1.12], "HSE06": [2.21, 2.19, 2.17], "with_the_walls_and_no_defect": {"r²SCAN+rVV10": 2.1, "HSE06": 3.34}}, "structure_in_r²SCAN+rVV10": {"about": "The atoms within 3.9 Å of the defect at the lowest of the wall's places, in Å from it.", "atoms": ["Zn -0.760 -2.167 -0.395", "Zn 0.206 0.734 2.266", "Zn -0.769 1.510 -1.722", "Zn 2.575 0.036 0.084", "O 2.063 0.591 1.832", "O 0.026 -2.380 -2.093", "O 2.608 1.236 -1.390", "O 0.014 -3.016 1.087", "O -2.626 -1.810 -0.337", "O -2.619 1.225 -1.392", "O 2.619 -1.828 -0.317", "O 0.029 0.621 -3.163", "O 0.015 3.091 -1.038", "Zn -3.267 0.005 -0.023", "O -0.528 2.450 2.236", "O -0.566 -0.625 3.285", "O -3.125 0.604 1.822", "Zn 2.015 -2.414 -2.106", "Zn -0.545 3.676 0.739", "Zn 2.004 3.066 -1.044", "Zn -0.616 -1.198 -3.564", "Zn 2.013 0.617 -3.180", "Zn 2.062 -3.053 1.091", "Zn 0.059 -2.441 2.993"]}, "run_times": ["r²SCAN+rVV10 relaxation of the unit cell in our DFT code, with starts or steps proposed by the learned potential PET-MAD, and its Berry phases (4 atoms): 22 s on 8 vCPUs (AMD EPYC).", "r²SCAN+rVV10 relaxations and elastic bands of a clean wall in our DFT code, with starts or steps proposed by the learned potential PET-MAD (108 atoms): 1,025 s on 8 vCPUs (AMD EPYC).", "r²SCAN+rVV10 single points in our DFT code, with a search for lower electronic states (108 atoms): 145 s on 8 vCPUs (AMD EPYC).", "r²SCAN+rVV10 relaxations and elastic bands of the clean wall in the defect's cell, in our DFT code, with starts or steps proposed by the learned potential PET-MAD (216 atoms): 2,469 s on 32 vCPUs (AMD EPYC).", "r²SCAN+rVV10 relaxations of the defect with the wall at one place, in our DFT code, with starts or steps proposed by the learned potential PET-MAD, 10 runs (215 atoms): 285 to 1,617 s each on 16 vCPUs (AMD EPYC, Intel Xeon).", "r²SCAN+rVV10 relaxations in our DFT code, where the defect's forms at the wall's places differed, from each other's (215 atoms): 1,426 s on 16 vCPUs (AMD EPYC).", "r²SCAN+rVV10 elastic bands of one step of the wall, in our DFT code, with starts or steps proposed by the learned potential PET-MAD, 7 runs (215 atoms): 915 to 5,486 s each on 16 vCPUs (AMD EPYC, AMD EPYC 9755, Intel Xeon, Intel Xeon 6975P-C).", "r²SCAN+rVV10 single points in our DFT code, with a search for lower electronic states, 2 runs (215 to 216 atoms): 410 to 1,384 s each on 16 vCPUs (AMD EPYC, Intel Xeon).", "r²SCAN relaxation of the unit cell in our DFT code, with starts or steps proposed by the learned potential PET-MAD, and its Berry phases (4 atoms): 23 s on 8 vCPUs (AMD EPYC).", "r²SCAN single points in our DFT code, with a search for lower electronic states, 2 runs (215 to 216 atoms): 437 to 1,743 s each on 16 vCPUs (AMD EPYC, Intel Xeon).", "PBEsol relaxation of the unit cell in our DFT code, with starts or steps proposed by the learned potential PET-MAD, and its Berry phases (4 atoms): 19 s on 8 vCPUs (AMD EPYC).", "PBEsol single points in our DFT code, with a search for lower electronic states, 2 runs (215 to 216 atoms): 432 to 786 s each on 16 vCPUs (AMD EPYC, Intel Xeon).", "LDA relaxation of the unit cell in our DFT code, with starts or steps proposed by the learned potential PET-MAD, and its Berry phases (4 atoms): 22 s on 8 vCPUs (AMD EPYC).", "LDA single points in our DFT code, with a search for lower electronic states, 2 runs (215 to 216 atoms): 385 to 559 s each on 16 vCPUs (AMD EPYC).", "HSE06 relaxation of the unit cell in our DFT code, with starts or steps proposed by the learned potential PET-MAD (4 atoms): 25 s on 8 vCPUs (AMD EPYC).", "HSE06 single points in our DFT code, with a search for lower electronic states, 2 runs (215 to 216 atoms): 5,694 to 27,946 s each on 32 vCPUs (AMD EPYC, AMD EPYC 9755)."]}